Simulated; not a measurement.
{"formula": "HgGa4P4Se", "space_group": "R3m", "property": "Pockels effect", "method": {"name": "r²SCAN perturbation theory for χ⁽²⁾, the Raman tensors, the Born charges and the vibrations at Γ, in a clamped cell at 0 K and at low optical frequency", "program": "The DFT code, with our own scripts for combining those by Veithen, Gonze and Ghosez's formula", "known_error": "In our tests on three crystals whose gaps in r²SCAN are under 1.5 eV, CdSe's r was 0.9 times the measured one, GaAs's 1.4 times, and CuCl's had the wrong sign."}, "notes": ["r is in Voigt's notation, with x along a and z along c. Symmetry gives the entries that aren't listed, and all change sign in the inverted crystal.", "Each largest value is over all polarisations of the light and directions of the field. The field's sense, which isn't given, is the one that makes r positive, and its parts' signs follow that.", "A field E changes the refractive index n by −n³rE/2.", "The tests that give the known error had no compound of Hg.", "The values leave out spin–orbit coupling.", "The remaining notes are on the crystal's structure and ground state.", "With spin–orbit coupling a gap in r²SCAN is usually too narrow, so it needn't be nearer the real one than the gap without."], "caution": "The crystal's structure or ground state is in some doubt; see the notes after the results.", "values": {"largest_r_pm_per_V": 5.98, "largest_n3r_pm_per_V": 181, "largest_n3r_over_the_permittivity_along_the_field_pm_per_V": 12.5, "of_the_largest_r": {"light_polarised": "at θ = 63° from z and φ = −30° from x", "field": "at θ = 84° from z and φ = −30° from x", "electrons_part_pm_per_V": 3.27, "ions_part_pm_per_V": 2.71, "clamped_permittivity_along_the_field": 14.5, "vibrations_that_give_most": [{"frequency_cm-1": 24, "part_pm_per_V": 2.5, "kinetic_energy": "54% on Hg, 28% on Ga and 12% on P"}, {"frequency_cm-1": 129, "part_pm_per_V": 0.65, "kinetic_energy": "81% on Se and 16% on Hg"}]}, "r_pm_per_V": {"r22": 4.3, "r51": 3.15, "r33": -2.7, "r13": 1.41}, "electrons_parts_pm_per_V": {"r22": 2.37, "r51": 1.65, "r33": -3.25, "r13": 1.76}, "ions_parts_pm_per_V": {"r22": 1.92, "r51": 1.5, "r33": 0.55, "r13": -0.36}, "refractive_indices_for_light_polarised": {"across c": 3.092, "along c": 3.2}}, "structure": {"cell": {"a": 3.904, "c": 49.27}, "sites": [["Hg", "3a", 0, 0, 0], ["Ga", "3a", 0, 0, 0.1919], ["Ga", "3a", 0, 0, 0.398], ["Ga", "3a", 0, 0, 0.5885], ["Ga", "3a", 0, 0, 0.795], ["P", "3a", 0, 0, 0.0494], ["P", "3a", 0, 0, 0.2399], ["P", "3a", 0, 0, 0.4461], ["P", "3a", 0, 0, 0.843], ["Se", "3a", 0, 0, 0.6374]], "relaxed_in": "r²SCAN", "starting_structure": "a calculated one, made by putting other elements into a structure from the Materials Project or the Crystallography Open Database and relaxing it with the learned potential PET-OMat"}, "ground_state": {"method": "r²SCAN", "program": "dft", "energy_above_hull_meV_per_atom": 29, "magnetic_order": "none"}, "notes_on_the_results": {"notes": ["The electrons' response keeps r²SCAN's own gap, which is about 1.2 eV on its k-mesh, though a mesh can miss the band edges. The cell is clamped, as above its acoustic resonances, so the part that a piezoelectric strain adds is left out.", "An assumed error of 0.06 eV/Å² in the force constants could change the largest r by about 0.85 pm/V.", "The product n³r is largest for about the same light and field as r.", "The ratio of n³r to the clamped permittivity along the field is largest for about the same light and field as r.", "The remaining notes are on the crystal's structure and ground state.", "Without spin–orbit coupling, a narrow gap in r²SCAN of a compound of Sb, Te, Hg or Tl can be too wide as well as too narrow."]}, "run_times": {"this_property": ["r²SCAN DFPT Raman tensors and χ⁽²⁾ with their ground state (10 atoms, 49 k-points, 784-point k-mesh for the density and further k-points of its own for the field's response): 14 min on 16 vCPUs (AMD EPYC).", "r²SCAN DFPT Γ-point phonons, permittivity and Born charges with their ground state (10 atoms, 128 k-points, 1,024-point k-mesh for the density and further k-points of its own for the field's response): 2.3 min on 16 vCPUs (AMD EPYC).", "Together these used 4.5 vCPU-hours."]}}